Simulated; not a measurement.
{"material": "amorphous Hf₆₈Zr₃₂ oxynitride with 41% N", "family": "amorphous high-κ oxides", "design": {"base": "Hf", "second": "Zr", "second_percent": 32, "third": null, "third_percent": 0, "fourth": null, "fourth_percent": 0, "nitrogen": 41}, "nominal_atomic_percent": {"Hf": 25.57, "N": 25.59, "O": 36.82, "Zr": 12.03}, "method": "One cell of this glass, which learned potentials quenched from the melt and DFT then relaxed. One cell's values scatter about the glass's. Springs kept the hot anions from pairing. So fast a quench leaves more disorder than a real glass has, and the composition may really crystallise or unmix. VASP then calculated the cells in r²SCAN+rVV10 at one k-point, without spin. A cell counts as relaxed if no force is over 0.15 eV/Å. A learned potential proposes how the ions follow a strain or a field, and directions in which it slides are pinned. That can leave one cell's modulus a fifth too high. The moduli are Voigt's averages, an upper bound. Neighbours are counted within 1.32 times the cation's usual distance to its three nearest anions, and their means are over the cations. The mean bond length averages each kind of bond's median. The formation energy is from the elements' crystals and molecules, whose runs had their own cutoff and k-meshes, with no correction. The electrons' responses are plain r²SCAN's. The spectrum is of independent electrons on a finer mesh, with the empty bands raised by HSE06's shift. Tauc's line is fitted where α is 30,000 to 200,000 per cm, and no gap is given where it ends well below the cells' lowest transitions. The index is at 633 nm, from ε∞ in a finite field, with that spectrum's dispersion.", "check_against_measurements": {"summary": "Against measurements on dense films and bulk glasses of oxides and oxynitrides, this method's mean error, and its root-mean-square error in a change, were: density 1% low and 5% (45 cases); Young's modulus 18% low and 21% (29 cases); index 1% high and 3% (34 cases); dielectric constant κ 3% low and 37% (76 cases); Tauc gap 13% low and 23% (31 cases, and 1 with no value). Over amorphous materials of all sorts, they were 1% high and 2% for 50 bond lengths, and 1% high and 13% for 53 coordination numbers. No formation energy or thermal conductivity was compared.", "properties": {"density": {"bar": "met", "least_change_taken_as_resolved": "12%"}, "Young's modulus": {"bar": "missed, with an error in a change of 21% (23% among films), against a bar of 11% and 64% for predicting no change", "least_change_taken_as_resolved": "26%"}, "refractive index": {"bar": "missed, with an error in a change of 4.1% among films, against a bar of 3.5% and 19% for predicting no change", "least_change_taken_as_resolved": "7%"}, "dielectric constant κ": {"bar": "missed, with an error in a change of 37% (45% among films), against a bar of 15% and 90% for predicting no change", "least_change_taken_as_resolved": "57%"}, "Tauc gap": {"bar": "missed, with an error in a change of 23%, against a bar of 9% and 39% for predicting no change", "least_change_taken_as_resolved": "26%"}, "mean bond length": {"bar": "missed, with an error in a change of 2.7% among films, against a bar of 2% and 22% for predicting no change", "least_change_taken_as_resolved": "4%"}, "mean coordination number": {"bar": "missed, with an error in a change of 13% (15% among films), against a bar of 10% and 69% for predicting no change", "least_change_taken_as_resolved": "17%"}}}, "known_limit": "In the comparison with measurements, five of nine films with much La or Zr had a calculated κ of 1.6 to 1.8 times the measured one, though two of LaLuO₃ had a third too little. So a rise in κ that comes from adding either may not be real.", "atoms_in_the_cell": {"Hf": 26, "N": 26, "O": 37, "Zr": 12}, "density_g_per_cm3": 8.667, "youngs_modulus_gpa": 165.576, "mean_coordination": 6.079, "mean_bond_length_angstrom": 2.146, "formation_energy_ev_per_atom": -2.858, "static_dielectric_constant": 28.133, "refractive_index": 2.467, "tauc_gap_ev": 3.163, "bulk_modulus_gpa": 157.313, "shear_modulus_gpa": 62.501, "electronic_dielectric_constant": 5.712, "hse06_gap_between_levels_at_gamma_ev": 3.316, "failures": [], "structure_from_the_learned_potential": {"cubic_cell_side_angstrom": 10.892, "positions_angstrom": {"Hf": [[4.989, 8.95, 10.707], [1.298, 2.84, 5.761], [7.494, 3.077, 6.47], [2.726, 1.663, 8.511], [5.712, 5.536, 1.696], [5.829, 1.242, 8.532], [4.182, 10.769, 2.414], [6.888, 10.89, 5.124], [4.695, 7.377, 7.867], [1.418, 0.272, 3.643], [1.875, 8.889, 8.462], [9.375, 8.613, 4.768], [2.662, 4.93, 3.29], [1.6, 10.643, 0.225], [9.634, 9.689, 10.122], [9.726, 10.752, 2.208], [3.583, 2.572, 0.716], [2.663, 5.651, 0.183], [5.952, 2.851, 3.35], [4.303, 4.428, 6.726], [9.161, 5.9, 6.891], [0.536, 2.617, 1.141], [5.584, 4.129, 9.451], [2.253, 8.207, 2.282], [3.75, 10.338, 5.73], [7.596, 6.773, 9.777]], "N": [[5.841, 3.216, 7.656], [9.22, 6.175, 0.379], [10.595, 10.183, 4.327], [4.368, 2.334, 9.679], [1.861, 0.738, 5.633], [4.364, 5.457, 8.528], [7.182, 4.108, 2.382], [1.101, 6.834, 0.934], [3.27, 9.374, 0.969], [2.103, 4.063, 1.383], [2.986, 9.638, 3.817], [7.411, 2.285, 10.286], [0.268, 4.69, 6.465], [8.364, 4.712, 5.434], [9.049, 7.966, 8.881], [8.5, 10.756, 8.787], [8.47, 9.618, 0.887], [2.474, 1.052, 1.816], [10.054, 4.114, 2.184], [5.846, 9.813, 1.689], [2.587, 3.337, 7.305], [10.466, 0.572, 0.157], [0.628, 8.877, 10.103], [10.788, 1.563, 2.796], [6.229, 8.21, 8.889], [5.257, 1.691, 1.728]], "O": [[2.541, 10.638, 9.295], [6.365, 6.823, 3.183], [1.278, 7.017, 7.933], [2.025, 3.203, 4.013], [0.472, 9.683, 7.307], [3.548, 7.918, 9.553], [10.196, 3.286, 10.447], [8.679, 10.082, 6.096], [0.459, 1.791, 7.935], [9.183, 7.524, 3.07], [5.707, 10.732, 10.052], [1.842, 2.051, 10.393], [4.218, 0.659, 7.418], [3.317, 8.68, 6.87], [5.794, 9.596, 6.126], [3.617, 6.528, 1.978], [1.277, 6.506, 3.635], [10.203, 2.184, 5.37], [7.481, 2.027, 4.574], [5.249, 6.361, 6.182], [5.774, 3.973, 5.178], [5.047, 0.603, 4.35], [8.236, 1.354, 2.213], [7.021, 1.049, 6.853], [10.408, 7.24, 5.797], [6.196, 7.377, 0.578], [9.011, 3.026, 7.828], [0.743, 9.681, 2.0], [4.451, 4.536, 0.334], [2.997, 5.388, 5.323], [9.94, 5.403, 8.699], [4.556, 4.291, 2.95], [7.411, 5.587, 8.205], [1.383, 5.118, 9.688], [6.831, 5.079, 10.809], [7.863, 9.743, 3.681], [7.881, 7.441, 6.006]], "Zr": [[0.364, 3.894, 8.425], [1.313, 6.335, 6.032], [8.523, 4.12, 0.642], [9.281, 2.767, 3.6], [9.175, 1.733, 9.385], [10.439, 6.176, 2.137], [10.866, 6.81, 9.913], [7.296, 8.471, 2.106], [6.855, 0.69, 0.774], [7.744, 9.096, 7.728], [10.624, 0.254, 6.327], [6.739, 5.917, 4.957]]}}, "structure_relaxed_by_dft": {"cubic_cell_side_angstrom": 10.863, "positions_angstrom": {"Hf": [[4.966, 8.911, 10.727], [1.398, 3.02, 5.626], [7.452, 3.152, 6.45], [2.714, 1.597, 8.491], [5.714, 5.492, 1.723], [5.862, 1.198, 8.498], [4.187, 10.752, 2.423], [6.978, 0.081, 5.075], [4.412, 7.264, 7.94], [1.439, 0.425, 3.656], [1.793, 8.855, 8.372], [9.416, 8.659, 4.849], [2.615, 4.805, 3.07], [1.585, 10.593, 0.214], [9.551, 9.652, 10.027], [9.704, 10.61, 2.23], [3.589, 2.541, 0.683], [2.857, 5.768, 10.795], [5.91, 2.808, 3.379], [4.235, 4.343, 6.831], [9.13, 5.955, 6.929], [0.58, 2.614, 1.109], [5.649, 4.018, 9.506], [2.236, 8.195, 2.292], [3.827, 10.401, 5.732], [7.462, 6.788, 9.726]], "N": [[5.802, 3.205, 7.652], [9.141, 6.211, 0.479], [10.642, 10.206, 4.354], [4.37, 2.268, 9.646], [1.899, 0.851, 5.696], [4.278, 5.334, 8.687], [7.165, 4.037, 2.364], [1.1, 6.772, 0.989], [3.261, 9.359, 1.003], [2.136, 4.04, 1.217], [2.986, 9.69, 3.847], [7.369, 2.366, 10.25], [0.21, 4.704, 6.438], [8.271, 4.826, 5.447], [8.909, 7.944, 8.795], [8.284, 10.763, 8.816], [8.46, 9.501, 0.857], [2.464, 1.034, 1.767], [10.065, 4.096, 2.169], [5.85, 9.779, 1.692], [2.459, 3.346, 7.436], [10.421, 0.509, 0.075], [0.584, 8.746, 10.028], [10.7, 1.494, 2.69], [6.056, 8.141, 8.847], [5.25, 1.676, 1.716]], "O": [[2.54, 10.504, 9.249], [6.38, 6.766, 3.228], [2.08, 6.983, 7.512], [1.893, 2.974, 3.715], [0.37, 9.629, 7.299], [3.45, 7.678, 9.787], [10.187, 3.282, 10.415], [8.681, 10.134, 6.117], [0.357, 1.729, 8.026], [9.246, 7.603, 3.128], [5.666, 10.679, 10.028], [1.853, 1.957, 10.344], [4.251, 0.754, 7.372], [3.479, 8.973, 7.057], [5.867, 9.654, 6.069], [3.615, 6.468, 1.919], [1.35, 6.475, 3.661], [10.315, 2.246, 5.282], [7.52, 2.093, 4.567], [4.94, 6.307, 6.217], [5.716, 3.981, 5.208], [5.114, 0.7, 4.313], [8.198, 1.302, 2.191], [7.012, 1.129, 6.798], [10.428, 7.285, 5.917], [6.163, 7.346, 0.611], [8.982, 3.042, 7.78], [0.744, 9.644, 1.983], [4.493, 4.497, 0.353], [2.765, 4.815, 5.248], [9.934, 5.428, 8.697], [4.526, 4.232, 2.945], [7.358, 5.553, 8.174], [1.377, 5.257, 9.598], [6.841, 5.09, 10.808], [7.955, 9.775, 3.639], [7.812, 7.503, 6.024]], "Zr": [[0.397, 3.89, 8.379], [1.332, 6.259, 5.828], [8.478, 4.078, 0.652], [9.284, 2.726, 3.534], [9.162, 1.728, 9.327], [10.4, 6.169, 2.193], [10.743, 6.739, 10.062], [7.306, 8.419, 2.131], [6.837, 0.679, 0.77], [7.554, 9.095, 7.668], [10.686, 0.372, 6.337], [6.62, 5.982, 5.074]]}}, "run_times": ["melt and quench on the learned potential PET-MAD-S 1.6 (with VASP's single points, to correct its pressure), 6 runs (96 to 101 atoms): 6,349 to 12,218 s each on 4 vCPUs (AMD EPYC).", "r²SCAN+rVV10 relaxation in VASP, 6 runs (96 to 101 atoms): 492 to 2,614 s each on 16 vCPUs (AMD EPYC).", "r²SCAN response to a field in VASP, 4 runs (96 to 101 atoms): 979 to 2,492 s each on 16 vCPUs (AMD EPYC, Intel Xeon).", "r²SCAN+rVV10 force constants in VASP, 4 runs (96 to 101 atoms): 543 to 999 s each on 16 vCPUs (AMD EPYC, Intel Xeon).", "r²SCAN+rVV10 elastic constants in VASP, 6 runs (96 to 101 atoms): 887 to 1,796 s each on 16 vCPUs (AMD EPYC, Intel Xeon).", "HSE06 levels in VASP, 4 runs (96 to 101 atoms): 209 to 447 s each on 16 vCPUs (AMD EPYC, Intel Xeon).", "r²SCAN optical spectrum in VASP, 4 runs (96 to 101 atoms): 619 to 1,171 s each on 16 vCPUs (AMD EPYC, Intel Xeon)."]}